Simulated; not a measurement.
{"property": "binding of a point defect to a dislocation", "host": "ZnTe", "host_structure": "zinc-blende", "dislocation": "30° Shockley partial", "burgers_vector": "1/6⟨112⟩, 2.50 Å long", "line": "⟨110⟩", "glide_plane": "{111}", "core": "Te core", "form": "a bonding that the learned potential proposed", "defect": "Ga in place of Zn", "series": ["Substitutes for Zn, and its vacancy, at the 30° Shockley partial (Te core) in ZnTe, by defect", "Ga in place of Zn at the dislocations of ZnTe, by dislocation"], "definition": "The defect's energy in the perfect crystal less that at its best place found at the core, each over the same cell without it, so that a positive value means attraction. The defect is defined by the atoms added and removed, and may take any shape. The main value has the Fermi level at the middle of each method's own gap, and on each side the charge that HSE06 makes stable there, among those found. The cores' own bands keep their filling.", "cell": "A periodic cell of 576 atoms, 17.3 Å long along the line, has two straight dislocations of opposite sign, joined by a ribbon of intrinsic stacking fault. Each lies 21 Å from the nearest other, and the cell was strained to cancel its mean stress, except along the line. The two cores are chemically unlike, and can carry opposite charges, which shifts each one's electrostatic potential. One dislocation takes the defect.", "method": "Plane-wave PAW DFT in our DFT code, at 0 K, with no vibrations or spin–orbit coupling. Every run has a cutoff of 330 eV (the middle of its fade, and below the program's default for many elements), with our DFT code's larger frozen core for Te, and Gaussian smearing of 0.01 eV. r²SCAN relaxed the structures, at its own lattice. The values in HSE06 and a dielectric-dependent r²SCAN hybrid (12.7% exact exchange, which is 1/ε∞ in r²SCAN) are single points on those. Each supercell's energy follows our DFT code's search for lower electronic states, magnetic ones included. The reference is a perfect supercell of 576 atoms with the same length along the line. Forces are under 0.02 eV/Å, at the k-point (¼, ¼, ¼). Charged cells have Kumagai and Oba's correction, with r²SCAN's static permittivity (a mean of 10.5), and the two cells are aligned by the potential at the atoms farthest from the cores. A charge counts only where our own test finds its carriers bound to the defect, and not spread through the cell or along a core. A carrier that only a hybrid's own relaxation would trap is missed.", "search": "At the core the learned potential PET-MAD made 62 relaxations, from unlike sites and from random leaps. At each charge of the main search another learned potential relaxed 42 starts. DFT relaxed 31 structures: the lowest of those and some sites picked for their strain or bonding, and at other charges its own lowest and some with a bond opened. The perfect crystal was searched likewise, with 10 in DFT.", "known_errors": "This kind of calculation missed its small check against measurements. In Si, r²SCAN binds neutral O 44% and neutral B 90% more strongly than measured, and neutral Au 53% more weakly, though measurements average over sites. A weaker check of sites, mostly against images of nitride alloys, passed with 9 of 10: in eight cases in GaN, AlN and diamond (four from one experiment) r²SCAN puts the solute on the observed side of the core, as its size alone would, and in GaN it picks the dislocation that gathers more Al, but not the one that gathers more Mg. Binding energies in other hosts, and the charge levels, are unchecked. In 15 repeats, a cell with 1.8 times the atoms changed r²SCAN's binding by 0.025 eV (3%) on average, and by up to 0.08 eV (20%) for a charged dopant in GaAs. In 5, a longer line changed it by 0.016 eV (1%) on average. In 29 random cases, two searches from different seeds, one twice as wide and neither with exchanges of atoms, gave main values within 0.05 eV in 25. For a vacancy and an interstitial in SiC they differed by 0.6 and 0.7 eV (19 and 66%). In 6 cases the energy at some charge differed by over 0.1 eV, so the other charges and the levels are less sure. On 67 bindings in 14 semiconductors, r²SCAN in VASP differed by 0.024 eV (2%) on average, and at most by 0.18 eV (43%), for Cu in InP. That leaves out five in which VASP ended in another spin state, and those in which it gave no value. In 58 tests of r²SCAN, PBEsol and RPBE on small cells, these settings gave forces within 0.5% of those at 600 eV with the default cores.", "doubts": ["A charged defect's binding here includes the electrostatic potential of a charged line, which depends on the distance to the other core, and in a real crystal on its screening."], "charge": {"at_the_core": 1, "in_the_perfect_crystal": 1}, "binding_energy_eV": {"r²SCAN": 0.54, "HSE06": 0.57, "dielectric-dependent r²SCAN hybrid": 0.56}, "agreement": "All find attraction. They span 0.03 eV, or 5% of their mean size.", "by_charge": {"+3": {"r²SCAN at the core": "4 Te at 2.57–2.68 Å, 0.0 μB, but not stable while the clean core is neutral, so the core itself may hold these carriers", "r²SCAN in the perfect crystal": "not calculated"}, "+2": {"r²SCAN at the core": "4 Te at 2.56–2.68 Å, 1.0 μB, but not stable while the clean core is neutral, so the core itself may hold these carriers", "r²SCAN in the perfect crystal": "not calculated"}, "+1": {"r²SCAN at the core": "4 Te at 2.59–2.72 Å, 0.0 μB", "r²SCAN in the perfect crystal": "4 Te at 2.65 Å, 0.0 μB", "binding_eV": {"r²SCAN": 0.54, "HSE06": 0.57}}, "0": {"r²SCAN at the core": "4 Te at 2.75–2.87 Å, 1.0 μB", "r²SCAN in the perfect crystal": "4 Te at 2.78 Å, 1.0 μB", "binding_eV": {"r²SCAN": 0.3}}, "−1": {"r²SCAN at the core": "4 Te + 1 Zn at 2.96–3.69 Å, 0.0 μB", "r²SCAN in the perfect crystal": "6 Te + 3 Zn at 2.84–3.53 Å, 0.0 μB", "binding_eV": {"r²SCAN": 0.22, "HSE06": 0.18}}, "−3": {"r²SCAN at the core": "changes the other dislocation's bonds, probably by passing carriers to it", "r²SCAN in the perfect crystal": "leaves electrons in a band"}}, "charge_levels": {"about": "Transitions between the charges that count, in eV above the perfect crystal's valence edge, so with no shallow, hydrogen-like ones. HSE06 has only the charges that r²SCAN makes stable, or nearly so, in or near its gap, at the core or in the crystal. The core's are given only within the window in which the clean core stays neutral, as judged by the clean array's bands and by opening or forming a bond to trap two carriers, with like trials of one. Here it's narrowed by a deeper trap, which separate runs found by relaxing a guest's charged form without the guest.", "r²SCAN": {"crystal's_gap": 1.8, "in_the_perfect_crystal": {"+1/−1": 1.49}, "window": [0.48, 1.64], "at_the_core": "none found", "binding_eV_with_the_Fermi_level_at_the_window's_ends": [0.54, 0.24]}, "HSE06": {"crystal's_gap": 2.24, "in_the_perfect_crystal": {"+1/−1": 1.8}, "window": [0.8, 2.08], "at_the_core": {"+1/−1": 1.99}, "binding_eV_with_the_Fermi_level_at_the_window's_ends": [0.57, 0.18]}}, "by_place": {"about": "r²SCAN's binding at each unlike place that it relaxed, with the charge +1 there and in the perfect crystal.", "columns": ["x from the core's middle (Å)", "y", "the clean site's volume (% over the crystal's)", "nearest atoms", "binding (eV)"], "rows": [[0.3, 0.4, -2.0, "4 Te at 2.59–2.72 Å", 0.54], [-0.8, 0.3, -2.2, "4 Te at 2.59–2.73 Å", 0.54], [0.2, 0.3, -2.0, "4 Te at 2.60–2.75 Å", 0.52], [-2.1, -3.1, -0.8, "4 Te at 2.59–2.68 Å", 0.5], [-4.4, 0.4, -1.1, "4 Te at 2.57–2.70 Å", 0.48], [0.1, 0.4, -2.2, "4 Te at 2.57–2.70 Å", 0.4], [2.3, 3.9, 4.3, "4 Te at 2.64–2.71 Å", 0.15], [11.7, -10.1, 0.0, "4 Te at 2.65 Å", 0.0, "between the dislocations"]]}, "structures_in_r²SCAN": {"about": "Of the main states. Atoms are given in Å from the guest, with z along the line, and at the core y normal to {111}. The crystal's nearest neighbours are 2.65 Å apart. A Löwdin charge depends on its basis, and suits only a comparison of the two places.", "clean_core": {"period_ang": 8.65, "in_8.65_ang_of_line": {"rings_of_3_4_5_or_7_atoms": {"4": 1}, "atoms_without_their_four_usual_neighbours": {"Te bonded to 3 Zn": 2}}, "shortest_and_longest_bonds_ang": {"Zn–Te": [2.56, 2.75]}, "least_and_greatest_bond_angle_deg": [84, 134]}, "at_the_core": {"ang_from_the_core's_middle": 0.5, "side": "level with its middle", "clean_site's_Voronoi_volume_percent_over_the_crystal's": -2.0, "clean_site's_neighbours": {"Te": 4}, "electron's_potential_energy_at_the_clean_site_over_the_far_atoms'_eV": 0.57, "nearest_atoms": "4 Te at 2.59–2.72 Å", "ang_off_its_site": 0.06, "host_atoms_that_moved_over_0.3_bonds": 0, "Lowdin_charge_e": -0.02, "moment_added_to_the_cell_muB": 0.0, "charge_correction_eV": 0.07, "atoms": ["Ga 0.00 0.00 0.00", "Te 1.18 -0.87 -2.13", "Te -2.29 -0.82 1.07", "Te 1.21 -0.78 2.30", "Te -0.44 2.65 -0.44", "Zn -1.10 0.03 3.43", "Te -2.29 -0.83 -3.14", "Zn 1.31 -3.45 -1.68", "Zn 3.61 0.06 -2.02", "Zn 2.08 3.59 -0.28", "Zn -2.34 -3.48 0.79", "Zn 3.69 0.13 2.28", "Zn -1.80 3.60 1.65", "Zn 1.30 -3.45 2.59", "Te -0.56 2.67 3.80", "Te -1.16 -4.35 -1.42", "Te 3.38 2.75 1.93"]}, "in_the_perfect_crystal": {"nearest_atoms": "4 Te at 2.65 Å", "ang_off_its_site": 0.0, "host_atoms_that_moved_over_0.3_bonds": 0, "Lowdin_charge_e": -0.01, "moment_added_to_the_cell_muB": 0.0, "charge_correction_eV": 0.07, "atoms": ["Ga 0.00 0.00 0.00", "Te 0.00 2.65 0.00", "Te -2.50 -0.88 0.00", "Te 1.25 -0.88 2.17", "Te 1.25 -0.88 -2.17", "Zn 3.79 0.02 -2.15", "Zn 3.79 0.02 2.15", "Zn -1.27 3.53 2.21", "Zn -1.27 3.53 -2.21", "Zn -2.48 -3.58 0.00", "Zn 1.24 -3.58 -2.15", "Zn -3.76 0.02 2.21", "Zn 1.24 -3.58 2.15", "Zn 2.55 3.53 0.00", "Zn -3.76 0.02 -2.21", "Zn -0.03 0.02 -4.36", "Zn -0.03 0.02 4.36"]}}, "run_times": ["r²SCAN relaxation of the host alone in the dipole's cell, with a search for lower electronic states, in our DFT code (576 atoms): 57 s on one H100.", "a search of a defect's sites and shapes, with the learned potential PET-MAD, 2 runs (576 atoms): 231 to 269 s each on 16 vCPUs (AMD EPYC 9755).", "r²SCAN relaxation of the defect in the dipole's cell, with a search for lower electronic states, in our DFT code, 31 runs (576 atoms): 54 to 335 s each on one H100.", "relaxations with a learned potential, and not DFT, 10 runs (576 atoms): 2 to 9 s each on one shared H100.", "r²SCAN relaxation of the host after the guest has left, in the dipole's cell, with a search for lower electronic states, in our DFT code, 4 runs (576 atoms): 64 to 87 s each on one H100.", "HSE06 single point of the defect in the dipole's cell, with a search for lower electronic states, in our DFT code, 5 runs (576 atoms): 130 to 141 s each on one H100.", "HSE06 single point of the host alone in the dipole's cell, with a search for lower electronic states, in our DFT code (576 atoms): 124 s on one H100.", "r²SCAN relaxation of carriers that the clean core traps, in the dipole's cell, with a search for lower electronic states, in our DFT code, 7 runs (576 atoms): 152 to 400 s each on one H100.", "HSE06 single point of carriers that the clean core traps, in the dipole's cell, with a search for lower electronic states, in our DFT code, 2 runs (576 atoms): 153 to 161 s each on one H100.", "dielectric-dependent r²SCAN hybrid single point of the defect in the dipole's cell, with a search for lower electronic states, in our DFT code (576 atoms): 187 s on one H100.", "dielectric-dependent r²SCAN hybrid single point of the host alone in the dipole's cell, with a search for lower electronic states, in our DFT code (576 atoms): 190 s on one H100.", "r²SCAN relaxation of the host alone in the perfect supercell, with a search for lower electronic states, in our DFT code (576 atoms): 49 s on one H100.", "r²SCAN relaxation of the defect in the perfect supercell, with a search for lower electronic states, in our DFT code, 10 runs (576 atoms): 56 to 172 s each on one H100.", "HSE06 single point of the defect in the perfect supercell, with a search for lower electronic states, in our DFT code, 3 runs (576 atoms): 129 to 135 s each on one H100.", "HSE06 single point of the host alone in the perfect supercell, with a search for lower electronic states, in our DFT code (576 atoms): 127 s on one H100.", "dielectric-dependent r²SCAN hybrid single point of the defect in the perfect supercell, with a search for lower electronic states, in our DFT code (576 atoms): 179 s on one H100.", "dielectric-dependent r²SCAN hybrid single point of the host alone in the perfect supercell, with a search for lower electronic states, in our DFT code (576 atoms): 191 s on one H100."]}